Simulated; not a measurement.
{"formula": "Ca4Mg2Ag5", "space_group": "Ibam", "property": "electric field gradients and quadrupole couplings", "method": {"name": "r²SCAN", "program": "dft", "known_error": "In our tests on 74 crystals, 83 quadrupole couplings of various elements lay typically 10% from the measured ones, and within 25% four times in five, though small ones can be far off."}, "notes": ["The gradients are for atoms at rest. Vzz is the tensor's principal value of largest size. A coupling is the size of eQVzz/h, for the isotope's tabulated quadrupole moment Q (Stone, IAEA, INDC(NDS)-0833, 2021). A site's number counts its element's sites in the structure's order."], "caution": "Some of these results are doubtful; see the notes after them.", "values": {"sites": {"Ca1": {"Vzz_1e21_V_per_m2": 0.94, "asymmetry": 0.56, "isotope": "43Ca", "quadrupole_coupling_size_MHz": 0.925, "highest_NQR_line_MHz": 0.192}, "Ca2": {"Vzz_1e21_V_per_m2": 1.19, "asymmetry": 0.59, "isotope": "43Ca", "quadrupole_coupling_size_MHz": 1.17, "highest_NQR_line_MHz": 0.241}, "Mg": {"Vzz_1e21_V_per_m2": 0.21, "asymmetry": 0.99, "isotope": "25Mg", "quadrupole_coupling_size_MHz": 0.992, "highest_NQR_line_MHz": 0.263}, "Ag1": {"Vzz_1e21_V_per_m2": 8.26, "asymmetry": 0.86}, "Ag2": {"Vzz_1e21_V_per_m2": 5.81, "asymmetry": 0.32}, "Ag3": {"Vzz_1e21_V_per_m2": 8.26, "asymmetry": 0.02}}}, "structure": {"cell": {"a": 9.206, "b": 19.616, "c": 5.844}, "sites": [["Ca", "8j", 0.1262, 0.1524, 0], ["Ca", "8j", 0.2371, 0.436, 0], ["Mg", "8g", 0, 0.3062, 0.25], ["Ag", "4a", 0, 0, 0.25], ["Ag", "8j", 0.0794, 0.5702, 0], ["Ag", "8j", 0.2035, 0.7825, 0]], "relaxed_in": "r²SCAN", "starting_structure": "a calculated one from the Alexandria database"}, "ground_state": {"method": "r²SCAN", "program": "dft", "energy_above_hull_meV_per_atom": 52, "magnetic_order": "none"}, "notes_on_the_results": {"notes": ["At Mg, a coarser mesh of k-points changes the gradient by 7%.", "At Ca1, Ca2, Ag1, Ag2 and Ag3, a coarser mesh of k-points may change the gradient by up to a quarter, or by 0.04 × 10²¹ V/m² where it is small.", "Where the asymmetry is near 1, Vzz's sign and axis say little."]}, "run_times": {"this_property": ["r²SCAN single point with electric field gradients, 2 runs (22 atoms): 19 s (200 k-points) and 51 s (384 k-points) on 16 vCPUs (Intel Xeon)."]}}